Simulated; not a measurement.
{"material": "A free film of polar orthorhombic (Pca2₁) HfO2 with (100) faces, 6 layers of cations thick, in a 1×2 cell, at its crystal's own lattice, bare, doped with 1 × (2 Y for Hf and 1 O vacancy) in the cell", "series": ["A free film of HfO2, 6 layers of cations thick, with 4 in each, at its crystal's own lattice, doped with 1 × (2 Y for Hf and 1 O vacancy) in the cell. What changes is the phase and its face.", "A free film of polar orthorhombic (Pca2₁) HfO2 with (100) faces, 6 layers of cations thick, in a 1×2 cell, at its crystal's own lattice, bare, doped with 1 × (a dopant's neutral group) in the cell. What changes is the dopant.", "A free film of a compound in the phase polar orthorhombic (Pca2₁) with (100) faces, 6 layers of cations thick, in a 1×2 cell, at its crystal's own lattice, bare, doped with 1 × (2 Y for the host's cation and 1 O vacancy) in the cell. What changes is the compound."], "method": "Plane-wave PAW DFT in VASP 6.6.1, with static nuclei and a 600 eV cutoff, on a neutral periodic film of Hf22Y2O47 with 14 Å of vacuum and a dipole correction. It was cut from the crystal's r²SCAN+rVV10 structure (indexed on a cell of 5.225, 5.015 and 5.038 Å at 90.0°, 90.0° and 90.0°), with a face of 5.015 × 10.076 Å at 90.0°. Energies are on a 2×1 k-mesh that is shifted off Γ. Levels are on a 2×1 one with Γ, which can miss a band's edge, and so are HSE06's energies, as differences from r²SCAN+rVV10's. One-shot HSE06 is HSE06's energy and levels on r²SCAN+rVV10's orbitals, without self-consistency. There is no vibrational energy, substrate or electrode. The cell has 24 cation sites, 4 in each layer, so the dopants aren't dilute. At each depth the learned potential PET-MAD, with an electrostatic term of ours, searched their sites and surroundings, from the undoped film's r²SCAN+rVV10 structure. The dopants stay in the named layers of cations, or for an anion beside them, and anything that only balances their charge may lie about a layer further. The middle is only 2 layers under a face's, so it isn't the bulk. It is both central layers, which dopants may share, so the sign of the vacuum's step there can depend on which the search took. r²SCAN+rVV10 relaxed the lowest few, with every atom free and steps from PET-MAD, and the other functionals' values are single points on the lowest that keeps the phase, or failing that the lowest. For the solution energy the undoped film takes up 2 cations of bixbyite Y2O3 and gives off 2 cations of monoclinic HfO2. By our own mark, a doped film keeps its phase if the bonds of the half of its cations that lie furthest from the dopants are, as vectors, within 0.16 Å of the undoped film's on average.", "known_errors": ["r²SCAN+rVV10's segregation energies, against 4 estimated from annealed surfaces (Y in ZrO2 and Al2O3, Ca in MgO and Mg in Al2O3): 143% off on average (our mark is 50%), and 3 are too large in size; 4 of 4 have the right sign. This missed our marks. Their trends across dopants, and the solution energies, are unchecked.", "The crystals' ionisation energies in HSE06, one-shot or self-consistent, against 9 from photoemission on oxides and GaN: 7% off on average (our mark is 10%), and 3 are too large in size; the changes between them are 71% off (mark 50%), and 24 of 27 go the right way. This missed our marks.", "A search with twice the effort, from another seed, found a lower form, by over 0.05 eV a cell, in 3 of 35 of the dopants' depths that keep their phase. The largest gain was 1.05 eV a cell, or 70% of their mean solution energy.", "In PBEsol, Quantum ESPRESSO's energies for each area differ from VASP's by 1.1% on average, in 82 of our bare films.", "On average over the 348 of our bare HfO2 films that had both, one-shot HSE06 differs from self-consistent HSE06 by 0.3% in the energy for each area, +0.05 eV (+0.6%) in the ionisation energy and +0.13 eV (+2.5%) in the gap.", "Another code, our DFT code, with its own PAW files, puts the polar, antipolar and tetragonal crystals' r²SCAN+rVV10 energies over the monoclinic's within 2.1 meV per cation of VASP's, and within 3.5%.", "A dopant's own empty level may be further off. One-shot gaps are wider than self-consistent ones by 10% in TiO2, 32% in CeO2, and within 5% of them in our other compounds that had both.", "A doped film often has several nearly tied forms, and which is lowest can change the vacuum's step by 1 eV, or as much as its whole size."], "doubts": ["Some of these results are doubtful; see the notes after them."], "thickness_at_the_crystal's_density_nm": 1.57, "segregation_energy_eV_per_Y": {"about": "The film's energy with the dopants there, over that with them in its middle.", "in the top layer": {"r²SCAN+rVV10": -0.665, "r²SCAN": -0.588, "PBEsol": -0.545, "LDA": -0.632, "one-shot HSE06": -0.52, "methods_agree_on_the_sign": "yes"}, "in the second layer": {"r²SCAN+rVV10": -0.649, "r²SCAN": -0.655, "PBEsol": -0.654, "LDA": -0.643, "one-shot HSE06": -0.684, "methods_agree_on_the_sign": "yes"}}, "about_the_edges": "Against the vacuum beside each face. The film's own edges are its last filled and first empty levels, wherever in the film they lie.", "the_undoped_film's_own_edges_eV": {"r²SCAN+rVV10": {"top": {"ionisation_energy": 7.66, "electron_affinity": 3.38}, "bottom": {"ionisation_energy": 7.66, "electron_affinity": 3.38}, "gap": 4.29}, "one-shot HSE06": {"top": {"ionisation_energy": 8.44, "electron_affinity": 2.91}, "bottom": {"ionisation_energy": 8.43, "electron_affinity": 2.9}, "gap": 5.53}}, "about_the_sites": "Coordinations are Hoppe's effective ones, with their weighted bond lengths, and charges are Bader's. A vacancy's place is the undoped film's O site that is left over when the others are paired with the doped film's anions. Those often move so that two or more sites share the vacancy, and another of them, a few Å away, could then as well have been given.", "with_the_dopants": {"in the top layer": {"search": "PET-MAD relaxed 808 starts, of which 90 left the phase, and r²SCAN+rVV10 relaxed 4. Of PET-MAD's starts, 12 came from the forms that like dopants or hosts take. The others ended -0.48 (out of the phase), +0.01 and +0.02 eV from this one.", "r²SCAN+rVV10_change_in_the_bonds_far_from_them_A": 0.03, "that_change_in_each_layer_from_the_top_A": [0.84, 0.36, 0.14, 0.04, 0.03, 0.02], "solution_energy_eV_per_Y": {"r²SCAN+rVV10": 0.081, "r²SCAN": 0.157, "PBEsol": 0.089, "LDA": -0.07, "one-shot HSE06": 0.184, "methods_agree_on_the_sign": "no"}, "change_from_the_undoped_film_in_the_top's_vacuum_over_the_bottom's_eV": {"r²SCAN+rVV10": -1.19, "r²SCAN": -1.2, "PBEsol": -1.15, "LDA": -1.14}, "the_film's_own_edges_eV": {"r²SCAN+rVV10": {"top": {"ionisation_energy": 6.48, "electron_affinity": 2.24}, "bottom": {"ionisation_energy": 7.67, "electron_affinity": 3.43}, "gap": 4.25}, "one-shot HSE06": {"top": {"ionisation_energy": 7.26, "electron_affinity": 1.97}, "bottom": {"ionisation_energy": 8.45, "electron_affinity": 3.16}, "gap": 5.29}}, "r²SCAN+rVV10_sites": [{"what": "Y", "depth_under_the_top_layer_A": -0.24, "coordination": 4.6, "bond_A": 2.226, "bader_charge_e": 2.22}, {"what": "Y", "depth_under_the_top_layer_A": -0.23, "distances_to_those_before_A": [4.32], "coordination": 5.1, "bond_A": 2.24, "bader_charge_e": 2.24}, {"what": "O vacancy", "depth_under_the_top_layer_A": -1.07, "distances_to_those_before_A": [2.56, 4.12]}]}, "in the second layer": {"search": "PET-MAD relaxed 808 starts, of which 83 left the phase, and r²SCAN+rVV10 relaxed 4. Of PET-MAD's starts, 12 came from the forms that like dopants or hosts take. The others ended +0.88, +1.04 and +1.22 eV from this one.", "r²SCAN+rVV10_change_in_the_bonds_far_from_them_A": 0.02, "that_change_in_each_layer_from_the_top_A": [0.98, 0.52, 0.09, 0.03, 0.01, 0.01], "solution_energy_eV_per_Y": {"r²SCAN+rVV10": 0.098, "r²SCAN": 0.09, "PBEsol": -0.021, "LDA": -0.081, "one-shot HSE06": 0.019, "methods_agree_on_the_sign": "no"}, "change_from_the_undoped_film_in_the_top's_vacuum_over_the_bottom's_eV": {"r²SCAN+rVV10": -0.08, "r²SCAN": -0.07, "PBEsol": -0.07, "LDA": -0.07}, "the_film's_own_edges_eV": {"r²SCAN+rVV10": {"top": {"ionisation_energy": 7.6, "electron_affinity": 3.3}, "bottom": {"ionisation_energy": 7.67, "electron_affinity": 3.37}, "gap": 4.3}, "one-shot HSE06": {"top": {"ionisation_energy": 8.37, "electron_affinity": 2.83}, "bottom": {"ionisation_energy": 8.45, "electron_affinity": 2.9}, "gap": 5.54}}, "r²SCAN+rVV10_sites": [{"what": "Y", "depth_under_the_top_layer_A": 2.37, "coordination": 6.6, "bond_A": 2.291, "bader_charge_e": 2.28}, {"what": "Y", "depth_under_the_top_layer_A": 2.57, "distances_to_those_before_A": [4.74], "coordination": 5.4, "bond_A": 2.257, "bader_charge_e": 2.23}, {"what": "O vacancy", "depth_under_the_top_layer_A": 1.1, "distances_to_those_before_A": [4.18, 2.4]}]}, "in the middle": {"search": "PET-MAD relaxed 899 starts, of which 355 left the phase, and r²SCAN+rVV10 relaxed 4. Of PET-MAD's starts, 14 came from the forms that like dopants or hosts take. The others ended -0.35 (out of the phase), +0.07 (out of the phase) and +0.09 eV from this one.", "r²SCAN+rVV10_change_in_the_bonds_far_from_them_A": 0.12, "that_change_in_each_layer_from_the_top_A": [0.02, 0.04, 0.11, 0.34, 0.38, 0.33], "solution_energy_eV_per_Y": {"r²SCAN+rVV10": 0.747, "r²SCAN": 0.744, "PBEsol": 0.634, "LDA": 0.562, "one-shot HSE06": 0.703, "methods_agree_on_the_sign": "yes"}, "change_from_the_undoped_film_in_the_top's_vacuum_over_the_bottom's_eV": {"r²SCAN+rVV10": 0.43, "r²SCAN": 0.43, "PBEsol": 0.38, "LDA": 0.38}, "the_film's_own_edges_eV": {"r²SCAN+rVV10": {"top": {"ionisation_energy": 7.67, "electron_affinity": 3.83}, "bottom": {"ionisation_energy": 7.24, "electron_affinity": 3.4}, "gap": 3.84}, "one-shot HSE06": {"top": {"ionisation_energy": 8.45, "electron_affinity": 3.37}, "bottom": {"ionisation_energy": 8.02, "electron_affinity": 2.94}, "gap": 5.08}}, "r²SCAN+rVV10_sites": [{"what": "Y", "depth_under_the_top_layer_A": 7.87, "coordination": 6.2, "bond_A": 2.236, "bader_charge_e": 2.22}, {"what": "Y", "depth_under_the_top_layer_A": 7.8, "distances_to_those_before_A": [3.68], "coordination": 5.6, "bond_A": 2.217, "bader_charge_e": 2.2}, {"what": "O vacancy", "depth_under_the_top_layer_A": 9.07, "distances_to_those_before_A": [2.37, 2.11]}]}}, "r²SCAN+rVV10_structure_with_the_dopants_in_the_top_layer": {"cell_A": [[5.015, 0.0, 0.0], [0.0, 10.076, 0.0], [0.0, 0.0, 29.3]], "fractional_positions": {"O": "0.9984 0.7682 0.7619; 0.8028 0.2192 0.7516; 0.3500 0.4045 0.7509; 0.8811 0.5420 0.7047; 0.1520 0.9944 0.7016; 0.5212 0.7606 0.6903; 0.4701 0.2508 0.6715; 0.4419 0.5059 0.6683; 0.6335 0.0007 0.6681; 0.9727 0.2900 0.6663; 0.0221 0.7676 0.6634; 0.1009 0.0572 0.6118; 0.0341 0.5426 0.6081; 0.5422 0.7590 0.5979; 0.5209 0.2594 0.5859; 0.5480 0.0078 0.5826; 0.5163 0.5068 0.5815; 0.0673 0.8102 0.5727; 0.0226 0.2859 0.5721; 0.9312 0.0502 0.5193; 0.9402 0.5534 0.5191; 0.4659 0.7497 0.5054; 0.4510 0.2510 0.5012; 0.4636 0.9996 0.4942; 0.4708 0.4996 0.4912; 0.9392 0.8000 0.4808; 0.9320 0.3010 0.4791; 0.0607 0.0493 0.4295; 0.0560 0.5483 0.4285; 0.5308 0.7503 0.4154; 0.5351 0.2497 0.4136; 0.5293 0.9989 0.4030; 0.5244 0.4990 0.4008; 0.0556 0.7967 0.3907; 0.0574 0.2956 0.3892; 0.9469 0.0394 0.3381; 0.9494 0.5382 0.3373; 0.4743 0.7473 0.3273; 0.4704 0.2474 0.3263; 0.4767 0.9959 0.3087; 0.4801 0.4952 0.3069; 0.9560 0.7807 0.3011; 0.9517 0.2814 0.2997; 0.0022 0.0097 0.2452; 0.0045 0.5112 0.2445; 0.4939 0.7447 0.2389; 0.4906 0.2418 0.2381", "Y": "0.2008 0.1903 0.7302; 0.2476 0.6188 0.7296", "Hf": "0.6821 0.3734 0.7147; 0.8458 0.8708 0.7130; 0.7276 0.6277 0.6415; 0.3164 0.8991 0.6382; 0.7570 0.1491 0.6288; 0.2607 0.3768 0.6242; 0.2486 0.6386 0.5525; 0.2652 0.1219 0.5477; 0.7379 0.8737 0.5401; 0.7217 0.3811 0.5355; 0.7350 0.6273 0.4596; 0.7314 0.1256 0.4593; 0.2642 0.8747 0.4491; 0.2637 0.3744 0.4473; 0.2595 0.1251 0.3692; 0.2552 0.6264 0.3692; 0.7347 0.8737 0.3589; 0.7334 0.3731 0.3579; 0.7378 0.1271 0.2764; 0.7412 0.6271 0.2763; 0.2555 0.8705 0.2708; 0.2553 0.3700 0.2698"}}, "notes_on_the_results": {"doubts": ["The film with the dopants in the top layer is only metastable. Another, in which the bonds far from them change by 0.38 Å, lies 0.48 eV a cell lower in r²SCAN+rVV10. No barrier towards the lower film was calculated, so this one may only rest on a shoulder on the way there.", "PET-MAD hasn't shown that the film with the dopants in the second layer returns to its phase with the host's own atoms put back, so its values may include a lasting rearrangement of the host.", "The film with the dopants in the middle is only metastable. Another, in which the bonds far from them change by 0.33 Å, lies 0.35 eV a cell lower in r²SCAN+rVV10. No barrier towards the lower film was calculated, so this one may only rest on a shoulder on the way there.", "With the dopants in the middle, the bonds of a face's layer change by 0.33 Å, though the film passes our mark, so the values that count from it include that rearrangement.", "The undoped film may have such a lower form too, whether or not its own record has found one, so this doesn't show that the dopants cause it."]}, "run_times": ["a crystal's r²SCAN+rVV10 relaxation in VASP, with steps from PET-MAD (12 atoms): 430 s on 8 vCPUs (AMD EPYC).", "a search of the faces with the learned potential PET-MAD, 4 runs (36 to 72 atoms): 100 to 260 s each on 16 vCPUs (AMD EPYC, Intel Xeon).", "a film's r²SCAN+rVV10 relaxation in VASP, with steps from PET-MAD, 16 runs (36 to 72 atoms): 735 to 2,156 s each on 16 vCPUs (AMD EPYC, Intel Xeon).", "a search of the dopants' sites with the learned potential PET-MAD, 12 runs (71 atoms): 336 to 714 s each on 32 vCPUs (AMD EPYC, Intel Xeon).", "a search of the dopants' sites with the learned potential PET-MAD, 8 runs (71 atoms): 20 to 187 s each on 8 vCPUs (AMD EPYC, Intel Xeon).", "a film's single points in VASP, in r²SCAN+rVV10, r²SCAN, PBEsol and the LDA, with Bader's charges by critic2, 4 runs (71 to 72 atoms): 798 to 1,586 s each on 16 vCPUs (AMD EPYC, Intel Xeon).", "a film's one-shot HSE06 single point in VASP, after one in r²SCAN+rVV10, 4 runs (71 to 72 atoms): 538 to 1,325 s each on 16 vCPUs (AMD EPYC, Intel Xeon).", "a crystal's single points in VASP, in r²SCAN+rVV10, r²SCAN, PBEsol and the LDA, with Bader's charges by critic2 (24 atoms): 468 s on 8 vCPUs (AMD EPYC).", "a crystal's one-shot HSE06 single point in VASP, after one in r²SCAN+rVV10, 2 runs (12 to 24 atoms): 135 to 284 s each on 8 vCPUs (AMD EPYC).", "a crystal's r²SCAN+rVV10 relaxation in VASP, with steps from PET-MAD (40 atoms): 1,171 s on 32 vCPUs (AMD EPYC).", "a crystal's single points in VASP, in r²SCAN+rVV10, r²SCAN, PBEsol and the LDA, with Bader's charges by critic2 (40 atoms): 1,337 s on 32 vCPUs (AMD EPYC).", "a crystal's one-shot HSE06 single point in VASP, after one in r²SCAN+rVV10 (40 atoms): 751 s on 16 vCPUs (AMD EPYC).", "a crystal's r²SCAN+rVV10 relaxation in VASP, with steps from PET-MAD (12 atoms): 473 s on 16 vCPUs (AMD EPYC).", "a crystal's single points in VASP, in r²SCAN+rVV10, r²SCAN, PBEsol and the LDA, with Bader's charges by critic2 (12 atoms): 176 s on 16 vCPUs (AMD EPYC)."]}